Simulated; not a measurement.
{"material": "P4/nmm HfSiS(001) on Pm-3m HoRh(110)", "family": "joints between two conductors", "design": {"substrate": "HoRh", "film": "HfSiS", "fit": 1}, "method": "One abrupt interface between two stoichiometric slabs in vacuum, at 0 K, with the film strained to the substrate. Indices are on the axes of each space group's standard setting. Each crystal was relaxed beforehand in r²SCAN+rVV10 in VASP. The learned potential PET-MAD ranked its faces and endings, and with D3 chose the arrangement, and but for magnetic metals and some other magnets set the film's thinning and inner displacements and each slab's far face, which DFT holds as they are. r²SCAN+rVV10 in our DFT code (PAW, 480 eV, dipole correction) relaxed up to 6 Å on each side of the interface, and the same atoms of each slab alone, for up to three pairs of endings. The values are those of the pair with the highest work of separation less the cost of its two cuts, which is the potential's less what the bare slabs gain in DFT.", "check_against_measurements": {"summary": "The works were compared with published values for 30 pairs. The 6 pairs of solid elements, whose values rest on estimated surface energies, were 0.27 J/m² off (root mean square), but the 24 of a metal on a carbide, nitride or boride, mostly measured as liquid drops and then raised by 28% (the median by which the solid metals' calculated surface energies exceed their liquids' measured surface tensions), were 1.3 J/m² too high on average, and their differences hardly beat predicting none (1.15 against 1.26 J/m²). The work functions of 41 faces, nearly all of elements, were 0.31 eV off, and 0.11 eV too low on average. Works between other compounds, and the distance, are unchecked. About a fifth of the library was added after this comparison: most of its magnets, ordered alloys and semimetals, every crystal of over 24 atoms, and those with Pr, Nd or a noble gas.", "properties": {"work of separation": {"bar": "missed, with an error in a change of 1.18 J/m², against a bar of 0.45 and 1.44 for predicting no change", "least_change_taken_as_resolved": "1.45 J/m²"}, "contact potential": {"bar": "missed, with an error in a change of 0.41 eV, against a bar of 0.30 and 0.82 for predicting no change", "least_change_taken_as_resolved": "0.45 eV"}}}, "known_limit": "Where our DFT code holds a lanthanide's 4f shell in the core, it uses pslibrary's PAW files with an added f projector. That projector was set by agreement with VASP, so a repeat in VASP isn't wholly independent.", "warnings": ["The 4f electrons of Ho are held in the core, as for a trivalent atom, by pslibrary's PAW files with an added f projector that was set by agreement with VASP.", "Nothing tests how far the two crystals would react in time, or whether this interface could be grown. Other faces, endings or oxygen contents can give very different values."], "caution": "Some of these results are doubtful; see the notes after them.", "substrate": {"formula": "HoRh", "space_group": "Pm-3m", "lattice_lengths_A": [3.374, 3.374, 3.374], "face": "(110)", "cells_in_the_ending": 1, "outer_planes_before_relaxing": "HoRh, HoRh at 2.4 Å", "on_the_relaxed_bare_face": "each element's outermost atom lies at a depth of 0.0 Å for Ho and 0.3 Å for Rh", "bare_work_function_eV": 3.76}, "film": {"formula": "HfSiS", "space_group": "P4/nmm", "lattice_lengths_A": [3.515, 3.515, 7.999], "face": "(001)", "cells_in_the_ending": 1, "outer_planes_before_relaxing": "S, Hf at 0.9 Å", "on_the_relaxed_bare_face": "each element's outermost atom lies at a depth of 0.0 Å for S, 1.0 Å for Hf and 3.2 Å for Si", "note": "The lattice lengths are the unstrained crystal's, and the bare levels the strained film's.", "bare_work_function_eV": 4.77}, "fit": "4 cells of HfSiS(001) on 3 of HoRh(110), with [110] along [1-10], in 48.3 Å² and 78 atoms; the film is strained by +1.8% and −4.0% in the plane and +1.3% along its normal", "values": {"work_of_separation_J_per_m2": 1.6, "shortest_distance_across_A": 2.48, "contact_potential_eV": 1.01}, "standard_errors": {}, "definitions": {"work_of_separation_J_per_m2": "The energy to part the interface into two relaxed slabs, with the film still strained.", "shortest_distance_across_A": "The shortest distance between an atom of the substrate and one of the film.", "contact_potential_eV": "The film's work function less the substrate's, on the bare faces that join."}, "search": ["the learned potential PET-MAD, with D3's dispersion, relaxed 32 placings, and has a work of separation of 1.72 J/m² for this one", "HoRh ends, before relaxing and in one cell of its face, in HoRh, HoRh at 2.4 Å", "HfSiS ends, before relaxing and in one cell of its face, in S, Hf at 0.9 Å", "the potential has no spin, and was given Y in place of Ho"], "other_endings": [], "bonding": "shortest distance across 2.48 Å (S–Rh, the film's atom first); contacts within 1.17 times their covalent radii and 0.7 Å of both atoms' shortest: S–Rh 6.2 per nm² at 2.48–2.56 Å, S–Ho 10.4 per nm² at 2.62–2.87 Å", "structure": {"cell_A": [[0.0, 4.772, 0.0], [-10.123, 0.0, 0.0], [0.0, 0.0, 40.32]], "symbols": "Ho Rh Ho Rh Ho Rh Ho Rh Ho Rh Ho Rh Ho Rh Ho Rh Ho Rh Ho Rh Ho Rh Ho Rh Ho Rh Ho Rh Ho Rh S Hf Si Si Hf S S Hf Si Si Hf S S Hf Si Si Hf S S Hf Si Si Hf S S Hf Si Si Hf S S Hf Si Si Hf S S Hf Si Si Hf S S Hf Si Si Hf S", "substrate_atoms": 30, "positions_from_the_learned_potential_A": [[-6.75, 4.77, 7.03], [-5.06, 2.38, 7.29], [-6.75, 2.38, 9.52], [-5.06, 4.77, 9.43], [-6.75, 0.0, 11.93], [-5.06, 2.39, 11.93], [-6.76, 2.38, 14.34], [-5.06, 4.75, 14.36], [-6.71, 4.74, 16.75], [-5.07, 2.39, 16.62], [-3.37, 4.77, 7.03], [-1.68, 2.38, 7.29], [-3.37, 2.38, 9.52], [-1.69, 4.77, 9.43], [-3.37, 0.0, 11.93], [-1.69, 2.39, 11.93], [-3.37, 2.38, 14.34], [-1.68, 0.01, 14.39], [-3.42, 4.75, 16.76], [-1.79, 2.32, 16.74], [-10.12, 4.77, 7.03], [-8.43, 2.38, 7.29], [-10.12, 2.38, 9.52], [-8.44, 4.77, 9.43], [0.0, 0.0, 11.93], [-8.44, 2.39, 11.93], [-0.0, 2.37, 14.34], [-8.44, 0.01, 14.39], [-0.0, 4.72, 16.71], [-8.34, 2.32, 16.73], [-2.55, 1.0, 33.29], [-0.02, 1.0, 32.29], [-1.28, 4.58, 30.17], [-1.28, 2.2, 30.17], [-2.55, 1.0, 28.03], [-0.02, 1.0, 27.11], [-2.55, 1.0, 25.16], [-0.02, 1.0, 24.24], [-1.29, 4.58, 22.13], [-1.29, 2.19, 22.13], [-2.51, 1.01, 19.99], [-0.02, 0.99, 19.16], [-7.61, 1.0, 33.29], [-5.08, 1.0, 32.29], [-6.34, 4.58, 30.17], [-6.34, 2.2, 30.17], [-7.61, 1.0, 28.03], [-5.08, 1.0, 27.11], [-7.61, 1.0, 25.16], [-5.08, 1.0, 24.24], [-6.34, 4.58, 22.07], [-6.34, 2.2, 22.08], [-7.65, 1.01, 19.99], [-5.08, 1.05, 18.86], [-5.08, 3.39, 33.29], [-2.55, 3.39, 32.29], [-3.81, 2.2, 30.17], [-3.81, 4.58, 30.17], [-5.08, 3.39, 28.03], [-2.55, 3.39, 27.11], [-5.08, 3.39, 25.16], [-2.55, 3.39, 24.24], [-3.82, 2.2, 22.08], [-3.82, 4.58, 22.07], [-5.08, 3.4, 19.92], [-2.45, 3.37, 18.94], [-0.02, 3.39, 33.29], [-7.61, 3.39, 32.29], [-8.87, 2.2, 30.17], [-8.87, 4.58, 30.17], [-0.02, 3.39, 28.03], [-7.61, 3.39, 27.11], [-0.02, 3.39, 25.16], [-7.61, 3.39, 24.24], [-8.87, 2.19, 22.13], [-8.87, 4.58, 22.13], [-0.02, 3.38, 20.07], [-7.71, 3.37, 18.94]], "relaxed_positions_A": [[-6.75, 4.77, 7.03], [-5.06, 2.38, 7.29], [-6.75, 2.38, 9.52], [-5.06, 4.77, 9.43], [-6.75, 0.0, 11.93], [-5.06, 2.39, 11.93], [-6.75, 2.37, 14.3], [-5.06, 4.73, 14.32], [-6.71, 4.72, 16.68], [-5.07, 2.37, 16.59], [-3.37, 4.77, 7.03], [-1.68, 2.38, 7.29], [-3.37, 2.38, 9.52], [-1.69, 4.77, 9.43], [-3.37, 0.0, 11.93], [-1.69, 2.39, 11.93], [-3.37, 2.37, 14.3], [-1.68, 0.02, 14.34], [-3.43, 4.72, 16.68], [-1.83, 2.29, 16.68], [-10.12, 4.77, 7.03], [-8.43, 2.38, 7.29], [-10.12, 2.38, 9.52], [-8.44, 4.77, 9.43], [0.0, 0.0, 11.93], [-8.44, 2.39, 11.93], [-0.0, 2.39, 14.31], [-8.44, 0.02, 14.34], [-0.0, 4.76, 16.65], [-8.3, 2.29, 16.67], [-2.54, 0.97, 33.28], [-0.01, 0.97, 32.27], [-1.28, 4.55, 30.15], [-1.28, 2.17, 30.15], [-2.54, 0.97, 28.02], [-0.01, 0.97, 27.1], [-2.54, 0.97, 25.14], [-0.01, 0.97, 24.22], [-1.29, 4.55, 22.08], [-1.29, 2.16, 22.08], [-2.51, 0.99, 19.94], [-0.01, 0.94, 19.1], [-7.6, 0.97, 33.28], [-5.07, 0.97, 32.27], [-6.34, 4.55, 30.15], [-6.34, 2.17, 30.15], [-7.6, 0.97, 28.02], [-5.07, 0.97, 27.1], [-7.61, 0.97, 25.14], [-5.07, 0.97, 24.22], [-6.34, 4.55, 22.03], [-6.33, 2.17, 22.03], [-7.64, 0.99, 19.94], [-5.07, 1.03, 18.77], [-5.07, 3.36, 33.28], [-2.54, 3.36, 32.27], [-3.81, 2.17, 30.15], [-3.81, 4.55, 30.15], [-5.07, 3.36, 28.02], [-2.54, 3.36, 27.1], [-5.08, 3.36, 25.14], [-2.54, 3.36, 24.22], [-3.82, 2.17, 22.03], [-3.81, 4.55, 22.03], [-5.07, 3.37, 19.87], [-2.44, 3.34, 18.85], [-0.01, 3.36, 33.28], [-7.6, 3.36, 32.27], [-8.87, 2.17, 30.15], [-8.87, 4.55, 30.15], [-0.01, 3.36, 28.02], [-7.6, 3.36, 27.1], [-0.01, 3.36, 25.14], [-7.61, 3.36, 24.22], [-8.86, 2.16, 22.08], [-8.86, 4.55, 22.08], [-0.01, 3.34, 20.01], [-7.71, 3.34, 18.84]], "largest_force_eV_per_A": 0.022}, "notes_on_the_results": {"warnings": ["HfSiS has few states at its Fermi level, which its faces, strain or doping can therefore move, and it's calculated without spin–orbit coupling."]}, "run_times": ["structure search with the learned potential PET-MAD and D3 (78 atoms): 103 s on 16 vCPUs (AMD EPYC).", "r²SCAN+rVV10 relaxation of a slab in our DFT code, 3 runs (30 to 78 atoms): 77 to 202 s each on 16 vCPUs (AMD EPYC, Intel Xeon).", "r²SCAN+rVV10 single point of a slab in our DFT code (78 atoms): 295 s on 60 vCPUs (Intel Xeon).", "r²SCAN+rVV10 single point of a slab in our DFT code, 2 runs (30 to 48 atoms): 82 to 121 s each on 16 vCPUs (AMD EPYC)."]}